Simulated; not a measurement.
{"formula": "Sc2Rh3Sn", "space_group": "P-3m1", "property": "magnetic ground state among collinear orders", "method": {"name": "r²SCAN", "program": "dft", "known_error": "On metals with no moment on V to Ni or in an f shell in our tests, it told rightly whether a magnet has a net moment or is an antiferromagnet in 4 of 7, gave moments to 7 of 18 that have no magnetic order, and made weak magnets' moments several times too large. Its competing phases and elements may have used any of our builds. Put on one zero, their energies agreed within 0.13 meV per atom in nine of ten, but about one magnetic run in fifty ended in another state."}, "notes": ["The moments are spins alone, and a site's is that within a sphere whose radius is about 0.4 of its atom's shortest bond.", "A label such as Rh1 counts that element's sites, in the structure's order.", "The values with spin–orbit coupling rest on a further run, with no atom moved and the spins started along c. All the others leave it out.", "The polarisation is averaged over about 0.1 eV."], "caution": "Some of these results are doubtful; see the notes after them.", "structure": {"cell": {"a": 4.528, "c": 11.119}, "sites": [["Sc", "1a", 0, 0, 0], ["Sc", "1b", 0, 0, 0.5], ["Sc", "2d", "1/3", "2/3", 0.1704], ["Rh", "2c", 0, 0, 0.2484], ["Rh", "2d", "1/3", "2/3", 0.4194], ["Rh", "2d", "1/3", "2/3", 0.9177], ["Sn", "2d", "1/3", "2/3", 0.6673]], "relaxed_in": "r²SCAN", "starting_structure": "a calculated one from the Alexandria database"}, "values": {"magnetic_order": "ferromagnetic", "kind_of_order_is_decided_in_this_method": false, "net_moment_μB_per_formula_unit": 0.5, "magnetisation_T": 0.059, "site_moments_μB": {"Rh1": 0.18, "Rh2": 0.24, "Rh3": 0.11}, "spin_polarisation_at_fermi_level_percent": 17, "with_spin_orbit": {"sizes_of_spin_moments_μB": {"Rh": 0.11}, "net_spin_moment_μB_per_formula_unit": 0.29}, "without_it_on_the_same_k_points": {"sizes_of_spin_moments_μB": {"Rh": 0.12}, "net_spin_moment_μB_per_formula_unit": 0.31}, "list_of_orders": [{"order": "parallel spins (0.2 μB on only half of the Rh)", "energy_meV_per_magnetic_atom": 0}, {"order": "no moments", "energy_meV_per_magnetic_atom": 0.4}, {"order": "spins opposed in all of the Rh1–Rh1 pairs at 5.52 Å (0.2 μB on only half of the Rh)", "energy_meV_per_magnetic_atom": 4.0}]}, "ground_state": {"method": "r²SCAN", "program": "dft", "energy_above_hull_meV_per_atom": 18}, "notes_on_the_results": {"notes": ["By their coarse meshes of k-points, the list's energies can be several meV off.", "The magnetic order is undecided, since the lowest states are too close to rank with confidence. One of them has no moments, and the values are for another. DFT often gives a metal weak moments that the real one lacks, so this one's may not be real.", "This is the lowest state found from nine collinear starts. The list's distances and energies, per magnetic atom, are from rougher runs with fewer k-points, on the structure relaxed from parallel spins. With the full k-points, and relaxed only where that promised a gain, the best other state lies 3.4 meV per magnetic atom higher. The atoms that count as magnetic here are 2/3 of the Rh.", "Its states at the Fermi level have no value with spin–orbit coupling, since the ground state and the further runs with it and without it don't all have the same net moment, which may or may not be the coupling's doing."]}}